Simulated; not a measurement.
{"formula": "Cs2NaLuCl6", "space_group": "Fm-3m", "property": "effective masses", "method": {"name": "r²SCAN+rVV10 without spin–orbit coupling or phonons, as the bare bands' conductivity masses, averaged over each edge's carriers at 300 K", "program": "The DFT code and BoltzTraP2 26.3.1", "known_error": "In our tests against HSE06 with spin–orbit coupling, r²SCAN's mean masses were 8% off for the electrons of 12 semiconductors and 13% off for the holes of nine, which were mostly too light."}, "notes": ["The distance to the next band is the least at one k-point, among the states within 0.1 eV of the edge.", "Spin–orbit coupling splits a degenerate valence top, and in our tests on nine cubic crystals made the holes' density-of-states mass 1.8 times lighter.", "The remaining notes are on the crystal's structure and ground state.", "The gap of a halide in r²SCAN+rVV10 is typically 25 to 35% too narrow, by our tests."], "structure": {"cell": {"a": 10.55}, "sites": [["Cs", "8c", 0.25, 0.25, 0.25], ["Na", "4a", 0, 0, 0], ["Lu", "4b", 0.5, 0.5, 0.5], ["Cl", "24e", 0.2566, 0, 0]], "relaxed_in": "r²SCAN+rVV10", "starting_structure": "a calculated one from the Materials Project"}, "values": {"electron_mass_mₑ": 1.4, "electron_density_of_states_mass_mₑ": 3.2, "effective_density_of_conduction_states_at_300_K_per_cm3": 1.5e+20, "conduction_bottom_at": "Γ", "distance_to_the_next_conduction_band_eV": 0.0, "hole_mass_mₑ": 2.4, "hole_density_of_states_mass_mₑ": 8.8, "effective_density_of_valence_states_at_300_K_per_cm3": 6.6e+20, "valence_top_at": "Γ", "distance_to_the_next_valence_band_eV": 0.0}, "ground_state": {"method": "r²SCAN+rVV10", "program": "dft", "energy_above_hull_meV_per_atom": 0, "magnetic_order": "none"}, "notes_on_the_results": {"notes": ["Three bands meet at the conduction bottom, to within 5 meV.", "Three bands meet at the valence top, to within 5 meV."]}, "run_times": {"this_property": ["r²SCAN+rVV10 single point with band energies, 2 runs (10 atoms, 3×3×3 k-mesh): 10 s (bands at 16 k-points) and 11 s (bands at 12 k-points) on 4 vCPUs (Intel Xeon).", "r²SCAN+rVV10 single point with band energies, 4 runs (10 atoms, 3×3×3 k-mesh): from 4 s (bands at 118 k-points) to 17 s (bands at 320 k-points) on 16 vCPUs, summing to 37 s.", "BoltzTraP2, band interpolation and Boltzmann transport (10 atoms, 10 bands, 202 irreducible k-points): 13 s on 4 vCPUs (AMD EPYC).", "Together these used 12 vCPU-minutes."]}}